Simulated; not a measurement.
{"formula": "Rb2LiCrO4", "space_group": "Fddd", "property": "band gap", "method": {"name": "HSE06, without phonons or spin–orbit coupling", "program": "dft", "known_error": "In our tests on 44 magnetic insulators of 3d metals, HSE06 missed the measured gap, mostly an edge of absorption, by 0.7 eV on average, and was usually too wide."}, "notes": ["Whether the gap is direct is judged in the zone of the magnetic cell, which is twice as large as the crystal's primitive cell and folds its bands.", "Excitations within a partly filled d shell can absorb light far below this gap.", "The remaining notes are on the crystal's structure and ground state.", "r²SCAN+U can choose the wrong magnetic order, or give one to a crystal that really has none."], "caution": "The crystal's structure or ground state is in some doubt; see the notes after the results.", "values": {"band_gap_eV": 2.51, "gap_type": "indirect, but nearly direct", "least_direct_gap_eV": 2.54, "sizes_of_the_largest_moments_within_atomic_spheres_μB": {"Cr": 0.77}}, "structure": {"origin_choice": 2, "cell": {"a": 4.825, "b": 11.683, "c": 20.021}, "sites": [["Rb", "16g", 0.125, 0.125, 0.2981], ["Li", "8a", 0.125, 0.125, 0.125], ["Cr", "8b", 0.125, 0.125, 0.625], ["O", "32h", 0.0965, 0.2913, 0.8302]], "relaxed_in": "r²SCAN+U (U = 1 eV on Cr)", "starting_structure": "a calculated one from the Alexandria database"}, "ground_state": {"method": "r²SCAN+U", "program": "dft", "energy_above_hull_meV_per_atom": 78, "band_gap_eV": 0.71, "magnetic_order": "antiferromagnetic", "kind_of_order_is_decided_in_this_method": false}, "notes_on_the_results": {"notes": ["The remaining notes are on the crystal's structure and ground state.", "The magnetic order is undecided, since the lowest states are too close to rank with confidence.", "The gap depends on the order: in r²SCAN+U and on the same k-points, another state, with a net moment of 1.0 μB per formula unit, has a gap that is 0.26 eV narrower."]}, "run_times": {"this_property": ["HSE06 single point with band energies (32 atoms, 18 k-points, bands at 7 k-points, spin-polarised): 1.9 min on 32 vCPUs (Intel Xeon)."]}}